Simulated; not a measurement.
{"material": "amorphous SiO₂/largely crystalline HfO₂ with an oxide layer of 50% Nb and 50% Tm, at 10.9×10¹⁴ cations/cm²", "family": "thinner and thicker dipole layers between amorphous silica and largely crystalline hafnia", "design": {"dopant": "Nb", "codopant": "Tm", "share": 50, "cations": 12}, "added_cations_1e14_per_cm2": {"Nb": 5.44, "Tm": 5.44}, "method": "Learned potentials made this structure. NEP89 quenched the two films, and PET-MAD relaxed them, and then, with every mass set to 25 u, melted the middle of the stack at 5000 K, held it at 3200 K for 4.5 ps, cooled it to 1400 K in 9 ps and then to 100 K, and relaxed it. r²SCAN in our DFT code at 500 eV (PAW, Γ point, dipole correction) then relaxed it for up to 12 steps, towards 0.12 eV/Å. Atoms tagged 0 stayed where the potentials put them, and those tagged 2 moved as one body. The undoped stacks' and crystalline oxides' values were calculated beforehand in our DFT code, with the same PAW files. A threshold shift is the vacuum step of a blank, which is the same stack with a layer of HfO₂, less this stack's. The learned potential is poor for open 4f shells, so it melted Lu in place of Tm, and only the DFT relaxation tells the two apart. There Tm is trivalent, with its 4f electrons held in the core, so their levels are left out of the gap. The blank's layer has as many cations as this one. What HSE06 adds to the blank is taken from a blank with eight. No cell was tested for whether bonds still join the silica to the hafnia.", "check_against_measurements": "At this dose the method failed its check. With La, Al and Y, mean shifts from the blank were 0.37 V off, where predicting no shift gives 0.29, though the three came out in the measured order. From the stack with no layer, which wasn't the check's zero, they were 0.20 V off. The measured values were interpolated or scaled from other doses, and the other elements and quantities are unchecked at this one. No measured shift was compared for Nb. No measured shift was compared for Tm.", "limits": "There is no silicon channel, gate metal or fixed charge, and the layer was put at the interface by hand. The potentials have no explicit long-range electrostatics. PET-MAD's energies favour large dipoles more than r²SCAN's do, so it probably exaggerates differences between layers. The slab's free faces can set its gap. The melt's height is fixed by an assumed volume for each oxide, which the added thickness mostly repeats.", "note": "This is one small glass. Its step scatters from glass to glass by 0.6 to 1.2 V, depending on the layer, so only the mean of many is a prediction. A state's shares are as our DFT code divides it among the atoms, and another division would give other shares.", "caution": "Some of these results are doubtful; see the notes after them.", "zero_of_the_shifts": "The blank only adds HfO₂ to HfO₂, which should shift nothing, yet its vacuum step lies 0.41 ± 0.05 V from that of the stack with no layer, for an unknown cause. So the zero of these shifts is unsure by about that much, and those from the blank were mostly more negative than the measured ones. This layer's mean shift is negative from the blank and positive from the stack with no layer, so the calculation doesn't show which way it moves a threshold.", "threshold_shift_of_all_cells_V": {"mean": -0.107, "standard_error": 0.078, "cells": 128, "mean_from_the_stack_with_no_layer": 0.303}, "r2SCAN": {"vacuum_step_hafnia_less_silica_eV": -1.63, "slab_gap_eV": 3.939, "highest_filled_state_shares": {"O": 0.96, "Si": 0.03, "Hf": 0.0, "Tm": 0.01, "Nb": 0.0}, "lowest_empty_state_shares": {"O": 0.33, "Si": 0.0, "Hf": 0.05, "Tm": 0.02, "Nb": 0.59}, "threshold_shift_V": 0.582, "largest_force_left_eV_per_angstrom": 0.957, "dopants": {"Nb": {"effective_coordination_number": 4.21, "oxygen_bond_angstrom": 1.895, "share_of_its_oxygens_on_Si": 0.17, "share_of_its_oxygens_on_Hf": 0.42}, "Tm": {"effective_coordination_number": 5.79, "oxygen_bond_angstrom": 2.235, "share_of_its_oxygens_on_Si": 0.26, "share_of_its_oxygens_on_Hf": 0.42}}, "Si_O_Si_bridges": 42, "oxygens_on_one_Si": 12, "O_O_bonds": 0}, "structure_from_the_learned_potentials": {"cell_angstrom": [10.5, 10.5, 31.0], "elements": "O O Si O O Si O O O O Si Si O Si O O Si Si Si O Si O O O Si Si O O O O Si Si O O O O Si O O O O O Si O Si Si O Si O O O O Si O O O O O O O O Si O Si Si Si O O Si O O O O O Hf O O O O O O Hf Hf Hf Hf O Hf Hf O O O O O O O Hf O Hf O O O O O O Hf O Hf Hf O O Hf O Hf O O O O O Hf Hf Hf O O Hf O O O Hf O O O Hf Hf O O Hf O O O O Hf Hf O O O O O Tm O Nb Tm O O O Tm Nb Nb O O O O O O O O O O Nb O O O Tm O Nb Nb Tm O O Tm O", "tags": "100111001101111001110010100101000110100000010100001100010110011111110101211221212111122111112222212112211222112221221111111122221112212212112222111111111111111111111111111111111111", "positions_angstrom": [[9.023, 4.7, 11.846], [4.109, 6.675, 7.485], [1.584, 4.051, 8.008], [8.553, 7.133, 10.939], [6.565, 5.451, 11.431], [8.623, 3.214, 11.306], [2.352, 7.379, 5.731], [8.678, 5.124, 7.625], [3.035, 2.128, 10.166], [8.713, 3.306, 9.688], [1.629, 8.667, 6.452], [8.004, 5.973, 11.95], [9.91, 2.28, 11.863], [1.396, 8.939, 9.592], [4.598, 2.222, 14.829], [1.655, 8.47, 8.078], [7.398, 9.168, 8.541], [3.348, 7.457, 11.601], [8.981, 8.688, 10.85], [2.324, 3.864, 12.233], [3.836, 0.393, 6.31], [2.869, 3.189, 7.54], [10.36, 8.89, 10.048], [0.127, 3.354, 7.844], [2.308, 5.032, 13.432], [7.943, 5.652, 6.261], [7.91, 9.407, 5.441], [9.061, 9.301, 12.325], [6.96, 10.434, 7.621], [2.183, 8.008, 10.641], [5.672, 6.67, 7.904], [6.789, 10.482, 6.0], [5.194, 10.15, 5.76], [1.934, 10.46, 9.568], [0.869, 5.125, 14.212], [5.534, 3.272, 6.666], [7.028, 9.307, 15.732], [0.074, 8.82, 5.964], [6.182, 8.06, 8.6], [6.534, 6.389, 6.573], [7.602, 4.289, 5.388], [2.514, 9.981, 6.058], [3.943, 3.288, 6.31], [4.362, 10.48, 10.537], [9.007, 8.393, 6.167], [4.387, 10.235, 12.163], [3.984, 0.674, 7.915], [2.973, 6.073, 6.479], [8.116, 2.613, 7.291], [3.692, 1.853, 5.556], [0.067, 0.019, 13.921], [1.85, 4.337, 9.616], [9.042, 3.619, 8.139], [3.614, 4.779, 5.656], [7.008, 1.477, 5.356], [4.455, 6.779, 10.635], [8.846, 6.849, 5.614], [2.777, 6.397, 12.682], [10.435, 7.906, 14.263], [8.65, 8.45, 7.765], [5.913, 5.393, 8.872], [3.369, 0.709, 9.471], [2.833, 10.477, 15.828], [9.601, 9.167, 13.846], [2.862, 3.639, 10.688], [5.342, 5.443, 10.409], [7.945, 6.401, 13.475], [4.382, 4.193, 10.678], [7.038, 2.917, 6.125], [7.852, 9.532, 10.03], [1.665, 5.462, 7.23], [4.856, 9.996, 18.207], [0.454, 5.966, 25.638], [2.699, 2.438, 16.623], [2.521, 4.241, 21.546], [8.094, 7.707, 23.629], [5.374, 0.712, 23.824], [9.014, 3.787, 19.94], [8.138, 2.455, 25.584], [3.972, 9.376, 21.857], [0.448, 2.466, 25.643], [5.203, 9.578, 20.241], [2.468, 7.653, 21.542], [10.397, 5.861, 20.146], [5.229, 5.934, 20.194], [0.447, 9.469, 25.644], [6.846, 4.207, 25.211], [7.768, 7.846, 21.505], [9.228, 0.782, 19.983], [7.724, 2.378, 17.575], [8.412, 7.049, 16.453], [6.49, 0.744, 19.853], [8.094, 4.204, 23.626], [8.138, 9.452, 25.59], [5.373, 4.212, 23.821], [1.596, 7.717, 25.215], [0.123, 0.714, 23.827], [2.534, 0.722, 21.547], [2.844, 7.723, 23.628], [3.989, 2.501, 21.988], [7.458, 9.3, 17.41], [8.094, 0.704, 23.631], [5.373, 7.715, 23.823], [9.245, 2.436, 22.01], [5.172, 2.578, 20.309], [0.121, 7.716, 23.828], [4.258, 2.462, 24.11], [6.844, 7.707, 25.214], [3.369, 7.537, 16.723], [6.681, 2.454, 21.711], [1.594, 0.717, 25.218], [8.143, 5.951, 25.584], [9.509, 2.461, 24.113], [6.692, 6.005, 21.645], [5.697, 2.46, 25.638], [2.889, 9.468, 25.589], [3.895, 4.231, 20.054], [8.834, 7.963, 19.711], [7.766, 4.194, 21.505], [6.496, 0.694, 17.756], [0.04, 2.389, 20.288], [5.765, 0.153, 12.821], [3.583, 7.452, 19.707], [7.927, 0.735, 21.513], [2.845, 4.215, 23.625], [2.894, 5.967, 25.579], [2.892, 2.47, 25.587], [9.511, 5.961, 24.112], [6.674, 9.574, 21.719], [8.846, 5.702, 18.61], [3.999, 6.051, 21.91], [9.507, 9.464, 24.116], [6.843, 0.707, 25.216], [9.197, 9.431, 21.941], [5.701, 5.96, 25.635], [4.261, 5.964, 24.107], [9.205, 5.945, 21.781], [0.123, 4.212, 23.827], [1.059, 4.238, 20.054], [1.45, 2.44, 21.797], [1.599, 4.214, 25.213], [4.257, 9.464, 24.114], [5.696, 9.46, 25.642], [2.844, 0.721, 23.632], [1.368, 0.88, 19.744], [6.073, 6.364, 17.977], [6.249, 7.831, 19.976], [9.495, 6.144, 14.782], [6.375, 4.232, 19.921], [10.168, 1.81, 13.654], [2.892, 0.552, 17.998], [3.211, 0.62, 12.988], [9.677, 4.447, 16.259], [4.01, 8.676, 12.422], [0.029, 9.529, 20.022], [8.977, 3.72, 17.835], [4.551, 3.417, 16.543], [6.03, 8.123, 15.438], [1.413, 5.948, 21.836], [6.418, 0.356, 15.748], [5.935, 4.38, 15.842], [7.309, 2.637, 11.997], [1.213, 2.436, 14.573], [1.47, 9.48, 21.618], [1.588, 9.261, 18.166], [8.334, 9.459, 14.808], [0.022, 2.79, 18.114], [2.278, 7.506, 18.138], [3.666, 4.846, 17.246], [3.257, 4.75, 14.749], [1.136, 6.073, 17.737], [1.513, 4.346, 16.282], [5.051, 2.247, 18.027], [7.738, 7.253, 18.09], [2.88, 1.348, 14.715], [6.538, 1.772, 13.755], [8.619, 2.087, 14.473], [3.896, 0.842, 20.068], [5.016, 6.412, 15.993], [0.989, 7.526, 19.99]]}, "structure_after_r2SCAN": {"cell_angstrom": [10.5, 10.5, 31.0], "elements": "O O Si O O Si O O O O Si Si O Si O O Si Si Si O Si O O O Si Si O O O O Si Si O O O O Si O O O O O Si O Si Si O Si O O O O Si O O O O O O O O Si O Si Si Si O O Si O O O O O Hf O O O O O O Hf Hf Hf Hf O Hf Hf O O O O O O O Hf O Hf O O O O O O Hf O Hf Hf O O Hf O Hf O O O O O Hf Hf Hf O O Hf O O O Hf O O O Hf Hf O O Hf O O O O Hf Hf O O O O O Tm O Nb Tm O O O Tm Nb Nb O O O O O O O O O O Nb O O O Tm O Nb Nb Tm O O Tm O", "tags": "100111001101111001110010100101000110100000010100001100010110011111110101211221212111122111112222212112211222112221221111111122221112212212112222111111111111111111111111111111111111", "positions_angstrom": [[9.206, 4.873, 11.986], [4.109, 6.675, 7.485], [1.584, 4.051, 8.008], [8.405, 7.241, 11.162], [6.633, 5.317, 11.471], [9.023, 3.362, 11.301], [2.352, 7.379, 5.731], [8.678, 5.124, 7.625], [3.079, 2.056, 10.086], [8.819, 3.527, 9.712], [1.629, 8.667, 6.452], [7.966, 5.974, 12.083], [10.454, 2.589, 11.595], [1.462, 8.79, 9.645], [5.461, 2.087, 14.635], [1.655, 8.47, 8.078], [7.398, 9.168, 8.541], [3.52, 7.421, 11.558], [8.988, 8.725, 10.877], [2.469, 3.725, 12.144], [3.836, 0.393, 6.31], [2.869, 3.189, 7.54], [10.42, 8.725, 10.124], [0.127, 3.354, 7.844], [2.807, 4.842, 13.32], [7.943, 5.652, 6.261], [7.91, 9.407, 5.441], [9.111, 9.514, 12.278], [6.96, 10.434, 7.621], [2.256, 7.756, 10.608], [5.672, 6.67, 7.904], [6.789, 10.482, 6.0], [5.194, 10.15, 5.76], [2.088, 10.281, 9.751], [1.469, 5.085, 14.194], [5.534, 3.272, 6.666], [8.27, 9.39, 15.588], [0.074, 8.82, 5.964], [6.182, 8.06, 8.6], [6.534, 6.389, 6.573], [7.602, 4.289, 5.388], [2.514, 9.981, 6.058], [3.943, 3.288, 6.31], [4.626, 10.475, 10.389], [9.007, 8.393, 6.167], [4.697, 10.208, 12.002], [3.984, 0.674, 7.915], [2.973, 6.073, 6.479], [8.116, 2.613, 7.291], [3.692, 1.853, 5.556], [0.92, -0.123, 13.042], [1.886, 4.313, 9.606], [9.042, 3.619, 8.139], [3.614, 4.779, 5.656], [7.008, 1.477, 5.356], [4.679, 6.83, 10.603], [8.846, 6.849, 5.614], [3.272, 6.242, 12.655], [10.807, 7.684, 13.317], [8.65, 8.45, 7.765], [5.913, 5.393, 8.872], [3.457, 0.616, 9.47], [3.612, 10.499, 15.491], [10.311, 9.177, 13.369], [2.945, 3.565, 10.584], [5.43, 5.415, 10.41], [7.88, 6.234, 13.667], [4.435, 4.181, 10.605], [7.038, 2.917, 6.125], [7.908, 9.559, 10.001], [1.665, 5.462, 7.23], [5.926, 9.961, 17.84], [1.62, 5.975, 25.202], [3.563, 2.418, 16.46], [3.712, 4.231, 21.109], [9.26, 7.716, 23.193], [6.539, 0.721, 23.388], [10.251, 3.905, 19.634], [9.304, 2.464, 25.148], [5.133, 9.333, 21.437], [1.614, 2.475, 25.207], [6.365, 9.575, 19.848], [3.627, 7.631, 21.097], [11.616, 5.826, 19.72], [6.403, 5.92, 19.718], [1.612, 9.477, 25.209], [8.012, 4.215, 24.775], [8.953, 7.854, 21.084], [10.38, 0.814, 19.551], [8.65, 2.41, 17.339], [9.557, 7.145, 16.118], [7.615, 0.759, 19.466], [9.26, 4.213, 23.19], [9.304, 9.461, 25.154], [6.539, 4.22, 23.385], [2.762, 7.726, 24.78], [1.289, 0.723, 23.391], [3.668, 0.715, 21.136], [4.01, 7.732, 23.193], [5.152, 2.534, 21.568], [8.608, 9.415, 17.236], [9.26, 0.712, 23.195], [6.539, 7.724, 23.387], [10.423, 2.423, 21.583], [6.331, 2.577, 19.899], [1.287, 7.725, 23.393], [5.424, 2.471, 23.674], [8.01, 7.716, 24.778], [4.419, 7.462, 16.17], [7.853, 2.482, 21.287], [2.76, 0.725, 24.783], [9.309, 5.96, 25.148], [10.675, 2.47, 23.677], [7.831, 6.003, 21.201], [6.863, 2.469, 25.202], [4.055, 9.477, 25.153], [5.102, 4.235, 19.626], [9.963, 8.075, 19.289], [8.914, 4.244, 21.106], [7.47, 0.768, 17.399], [1.196, 2.402, 19.86], [6.15, -0.106, 12.598], [4.722, 7.364, 19.235], [9.093, 0.748, 21.082], [4.011, 4.223, 23.189], [4.06, 5.976, 25.143], [4.058, 2.478, 25.151], [10.677, 5.969, 23.676], [7.844, 9.579, 21.305], [9.839, 5.797, 18.349], [5.154, 6.054, 21.469], [10.673, 9.472, 23.68], [8.009, 0.716, 24.78], [10.372, 9.446, 21.516], [6.867, 5.969, 25.199], [5.427, 5.972, 23.671], [10.363, 6.004, 21.369], [1.289, 4.22, 23.391], [2.296, 4.204, 19.597], [2.605, 2.435, 21.369], [2.765, 4.223, 24.778], [5.423, 9.473, 23.678], [6.862, 9.468, 25.206], [4.01, 0.73, 23.196], [2.506, 0.892, 19.289], [7.191, 6.366, 17.566], [7.414, 7.83, 19.554], [10.01, 6.01, 14.318], [7.596, 4.212, 19.424], [11.008, 1.725, 13.202], [3.977, 0.527, 17.646], [3.715, 0.828, 12.757], [10.252, 4.522, 15.988], [4.052, 8.741, 12.306], [1.188, 9.52, 19.561], [9.786, 3.824, 17.612], [5.379, 3.496, 16.195], [7.207, 8.284, 15.295], [2.568, 5.911, 21.401], [7.563, 0.374, 15.457], [6.828, 4.308, 15.47], [7.783, 2.619, 11.93], [1.788, 2.29, 14.512], [2.638, 9.483, 21.169], [2.757, 9.157, 17.784], [9.672, 9.545, 14.834], [0.954, 2.969, 17.68], [3.433, 7.408, 17.667], [4.629, 4.966, 16.898], [3.813, 4.206, 14.448], [2.116, 6.044, 17.465], [2.141, 4.165, 16.131], [5.991, 2.242, 17.637], [8.833, 7.351, 17.752], [3.626, 1.478, 14.538], [7.235, 1.398, 13.494], [9.483, 1.822, 14.039], [5.053, 0.832, 19.713], [6.296, 6.464, 15.521], [2.141, 7.52, 19.606]]}, "notes_on_the_results": {"known_limit": "Where our DFT code holds a lanthanide's 4f shell in the core, it uses pslibrary's PAW files with an added f projector. That projector was set by agreement with VASP, so a repeat in VASP isn't wholly independent. "}, "run_times": ["melt and quench of 2 cells with the learned potential PET-MAD, 64 runs (180 atoms): 2,581 to 5,042 s each on 4 vCPUs (AMD EPYC, Intel Xeon).", "r²SCAN relaxation in our DFT code, 128 runs (180 atoms): 157 to 736 s each on 16 vCPUs (AMD EPYC, Intel Xeon).", "HSE06 single point in our DFT code, 4 runs (180 atoms): 952 to 1,019 s each on 16 vCPUs (AMD EPYC)."]}